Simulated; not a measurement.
{"formula": "YN", "space_group": "Fm-3m", "property": "Seebeck coefficient against doping and temperature", "of": {"carriers": "holes"}, "method": {"name": "Boltzmann equation at a constant relaxation time, on HSE06's bands with spin–orbit coupling, as our own script fitted them to its levels and r²SCAN's", "program": "The DFT code and BoltzTraP2 26.3.1", "known_error": "In our tests on 16 doped crystals with gaps under 1 eV in r²SCAN, it missed 66 measured coefficients by 20 μV/K in the median, and nine in ten by under 70."}, "notes": ["BoltzTraP2 interpolated the bands from 169 k-points that symmetry leaves distinct, and misses further points near the edges by about 1 meV.", "Each mass is that of one parabolic band with as many holes and the same conductivity or Seebeck coefficient. Those are of the holes alone, and count the undoped crystal's own among them.", "While one sign of carrier conducts, the coefficient depends on how the relaxation time changes with energy, and not on its length. The second set of values has scattering in proportion to the density of states, which in doped crystals missed measurements by more, nearly always falling short, and sometimes had the wrong sign.", "Doping only moves the Fermi level in the static crystal's bands, which is crude at 10²¹ per cm³. Phonon drag and polarons are left out, and whether the crystal can be so doped or so heated isn't calculated."], "caution": "Some of these results are doubtful; see the notes after them.", "values": {"net_doping_per_cm3": [1e+18, 1e+19, 1e+20, 1e+21], "seebeck_coefficient_microvolt_per_K": {"300 K": [494, 300, 139, 42], "600 K": [609, 412, 226, 87], "900 K": [637, 480, 288, 135]}, "seebeck_coefficient_with_scattering_by_density_of_states_microvolt_per_K": {"300 K": [419, 228, 83, 19], "600 K": [530, 335, 158, 38], "900 K": [511, 396, 209, 59]}, "conductivity_over_relaxation_time_1e18_per_ohm_m_s": {"300 K": [0.052, 0.52, 5.0, 48], "600 K": [0.05, 0.5, 5.0, 47], "900 K": [0.051, 0.49, 4.9, 46]}, "undoped_seebeck_coefficient_microvolt_per_K": {"600 K": -382, "900 K": -255}, "undoped_seebeck_coefficient_with_scattering_by_density_of_states_microvolt_per_K": {"600 K": -642, "900 K": -473}, "undoped_conductivity_over_relaxation_time_1e18_per_ohm_m_s": {"600 K": 0.00027, "900 K": 0.017}, "undoped_carriers_of_each_sign_per_cm3": {"600 K": 1700000000000000.0, "900 K": 1.1e+17}, "fermi_level_below_the_valence_band_top_eV": {"300 K": [-0.08, -0.02, 0.07, 0.29], "600 K": [-0.22, -0.1, 0.04, 0.28], "900 K": [-0.39, -0.21, -0.02, 0.25]}, "conductivity_mass_in_electron_masses": {"300 K": [0.54, 0.55, 0.56, 0.58], "600 K": [0.56, 0.56, 0.57, 0.59], "900 K": [0.58, 0.58, 0.58, 0.61]}, "seebeck_mass_in_electron_masses": {"300 K": [1.0, 1.0, 1.2, 1.4], "600 K": [1.2, 1.2, 1.3, 1.5], "900 K": [1.4, 1.4, 1.4, 1.8]}, "highest_power_factor_over_relaxation_time_1e10_W_per_m_K2_s": {"300 K": 11, "600 K": 36, "900 K": 84}, "doping_at_that_power_factor_per_cm3": {"300 K": 3e+20, "600 K": 1e+21, "900 K": 1e+21}, "seebeck_coefficient_at_that_power_factor_microvolt_per_K": {"300 K": 86, "600 K": 87, "900 K": 135}, "with_a_coefficient_of_at_least_100_microvolt_per_K": {"highest_power_factor_over_relaxation_time_1e10_W_per_m_K2_s": {"300 K": 11, "600 K": 36}, "doping_at_that_power_factor_per_cm3": {"300 K": 2e+20, "600 K": 7e+20}, "seebeck_coefficient_at_that_power_factor_microvolt_per_K": {"300 K": 102, "600 K": 100}}, "gap_of_these_bands_eV": 1.07}, "structure": {"cell": {"a": 4.896}, "sites": [["Y", "4a", 0, 0, 0], ["N", "4b", 0.5, 0.5, 0.5]], "relaxed_in": "r²SCAN", "starting_structure": "a measured one from the Crystallography Open Database"}, "ground_state": {"method": "r²SCAN", "program": "dft", "energy_above_hull_meV_per_atom": 0, "magnetic_order": "none"}, "notes_on_the_results": {"notes": ["The bands are r²SCAN's, corrected by a fit to HSE06's own levels at 64 k-points. Near the edges the fit misses a point that is left out of it by about 2 meV, on average.", "The bands have a gap of 1.07 eV, against a gap of 0.56 eV in r²SCAN with spin–orbit coupling.", "Within 0.3 eV of their top, the valence bands have maxima at Γ (one valley, shared by 2 bands) and at Γ (one valley, 0.07 eV lower).", "The undoped crystal's own electrons and holes change the coefficient by 10 μV/K or more up to 10¹⁸ per cm³ at 900 K, and the second set's often at heavier doping and lower temperature too. Those values hang on the gap, and on giving electrons and holes the same relaxation time.", "The undoped values hang on the gap, and the coefficient above all on the assumption that electrons and holes have the same relaxation time. At 600 K they hold only for a perfect crystal, since a real one's defects can outnumber so few carriers. At 600 K the coefficient can be tens of μV/K off, since the sums count no state over 18 kT from the Fermi level. At 300 K the gap is too wide for the sums to give them.", "The highest power factor is sought among the dopings of 10¹⁷ to 10²¹ per cm³ that give the coefficient the carriers' own sign, and leave the Fermi level within 0.5 eV of the gap. At 600 and 900 K it is still rising at one of those limits. At 300 and 600 K its coefficient is under 100 μV/K in size, so the carriers' own conduction of heat would leave a poor thermoelectric.", "The remaining notes are on the crystal's structure and ground state.", "At its size, the gap in r²SCAN is typically 20 to 40% too narrow, by our tests, and can be under half the real one."]}, "run_times": {"this_property": ["r²SCAN+SOC single point with band energies, 6 runs (2 atoms, 9×9×9 k-mesh): from 4 s (bands at 19 k-points) to 10 s (bands at 78 k-points) on 4 vCPUs, summing to 35 s.", "Gaussian-process model of a hybrid's correction to the bands, 3 runs: 1 to 2 s each on 4 vCPUs (Intel Xeon), summing to 4 s.", "HSE06+SOC single point with band energies, 2 runs (2 atoms, 6×6×6 k-mesh, light settings): 31 s (bands at 20 k-points) and 47 s (bands at 28 k-points) on 16 vCPUs (AMD EPYC).", "BoltzTraP2, band interpolation and Boltzmann transport (2 atoms, 4 bands, 169 irreducible k-points): 23 s on 4 vCPUs (Intel Xeon).", "BoltzTraP2, band interpolation and search for valleys (2 atoms, 4 bands, 169 irreducible k-points): 39 s on 4 vCPUs (Intel Xeon).", "Together these used 28 vCPU-minutes."]}}